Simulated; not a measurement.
{"formula": "Ba2HfSe2S2", "space_group": "I4/mmm", "property": "point defect", "of": {"defect": "Nb on Hf's site"}, "method": {"name": "DD-RSH-CAM supercell at one k-point, with the atoms held where r²SCAN+rVV10 left them after a search in PBEsol, and corrected for its size", "program": "VASP 6.6.1, with our DFT code for the band gap and the permittivities, and pydefect 0.10.1 for the correction", "known_error": "Seventeen donors' levels were 0.19 eV from measured ones on average, but the six deeper than 0.1 eV were 0.4 off and the worst 1.7."}, "notes": ["Charges from +1 to −1 were calculated, in a supercell of 56 atoms whose images lie 9.9 Å apart. There, at one mean-value k-point, away from Γ, VASP relaxed eleven defect structures with PBEsol, and then, with r²SCAN+rVV10, the best at each charge that the defect held. A relaxation stops, often at its first step in the second functional, once it is predicted to gain under 4 meV more in the first or 8 meV in the second, and that gain is counted. One that runs out of steps may have up to 50 meV left. The size correction (after Kumagai and Oba) uses a static permittivity of 17 to 30 by axis.", "Where Nb has a partly filled d or f shell, its levels are less sure, since its structures and spins come from semilocal functionals, and a hybrid too can misplace such a shell.", "Only the nearest neighbours are listed, so longer bonds may be left out.", "The remaining notes are on the crystal's structure and ground state.", "With spin–orbit coupling a gap in r²SCAN+rVV10 is usually too narrow, so it needn't be nearer the real one than the gap without."], "caution": "The crystal's structure or ground state is in some doubt; see the notes after the results.", "values": {"host_band_gap_eV": 1.74, "stable_charges": [1, 0], "further_charges_may_be_stable": true, "transition_levels": [{"charges": "+1/0", "above_valence_band_eV": 1.06, "below_conduction_band_eV": 0.68}]}, "structure": {"cell": {"a": 4.939, "c": 16.352}, "sites": [["Ba", "4e", 0, 0, 0.3611], ["Hf", "2a", 0, 0, 0], ["Se", "4e", 0, 0, 0.1644], ["S", "4c", 0, 0.5, 0]], "relaxed_in": "r²SCAN+rVV10", "starting_structure": "a calculated one from the Alexandria database"}, "ground_state": {"method": "r²SCAN+rVV10", "program": "our DFT code", "energy_above_hull_meV_per_atom": 0, "magnetic_order": "none"}, "notes_on_the_results": {"notes": ["VASP then ran DD-RSH-CAM on four of the defect's structures and on the perfect cell, with the atoms held. Those are the states that were stable in r²SCAN or might become so, with any other spin that lay lowest in PBEsol but that neither of the two could hold, and the hybrid hasn't tested any other charge. The valence-band top is the perfect cell's highest level, moved by r²SCAN's step from its k-point to the true top, and the gap of 1.7 eV is DD-RSH-CAM's by our DFT code. These values leave out spin–orbit coupling, which narrows the ground state's gap by 0.11 eV. DD-RSH-CAM's share of exact exchange falls from 100% at short range to 15% at long range, which is the inverse of the crystal's electronic permittivity, and is half way between at 0.4 Å. Where a band edge is made of d levels whose shell isn't full, DD-RSH-CAM's gap can be far too wide: by 1 to 3 eV in the monoxides from MnO to NiO (Liu et al., 2020, J. Phys.: Condens. Matter 32, 015502). In our tests it is 0.7 eV too wide in TiO₂, whose shell is empty, and in LiCoO₂, whose cobalt has no moment, it is 6.5 eV where HSE06 gives 4.2.", "As the Fermi level rises through the gap, the defect's charge goes from +1 to 0. (+1/0) lies 1.06 eV above the valence-band top and 0.68 eV below the conduction-band bottom. No negative state was found to be stable in the gap (but no starting structure put a second electron into the first one's distortion).", "Counting from the valence-band top, the study from r²SCAN+rVV10's energies, in HSE06's gap of 1.4 eV, has (+1/0) at 0.85 eV. That puts (+1/0) 0.55 eV below HSE06's conduction-band bottom. That study's energy at a charge of 0 isn't plain r²SCAN's, whose self-interaction tends to spread a carrier. The trapped electron's energy is taken from its orbital, as calculated in the same structure without that carrier.", "At a charge of +1, it has 4 S at 2.34 to 2.54 Å and 2 Se at 2.61 Å, where Hf had 4 S at 2.47 Å and 2 Se at 2.69 Å. At a charge of 0, with one unpaired electron and 81% of the atoms' spin on one Nb, it has 4 S at 2.46 Å and 2 Se at 2.64 Å, where Hf had 4 S at 2.47 Å and 2 Se at 2.69 Å.", "With self-interaction taken out, the study in r²SCAN traps an electron 0.55 eV from the conduction-band bottom, at a charge of 0. Methods can differ by half an eV or more on such a carrier, even on one structure.", "The remaining notes are on the crystal's structure and ground state.", "At its size, the gap in r²SCAN+rVV10 is typically 20 to 40% too narrow, by our tests, and can be under half the real one."]}, "run_times": {"this_property": ["Our DFT code, r²SCAN DFPT permittivity and Born charges with their ground state (7 atoms, 147 k-points, further k-points of its own for the field's response): 23 s on 16 vCPUs (AMD EPYC).", "Our DFT code, RPA@r²SCAN dielectric matrix at one q-point with its ground state (7 atoms, 9 k-points, 832 empty bands, 150 eV screening cutoff): 9 s on 16 vCPUs (AMD EPYC).", "Our DFT code, DD-RSH-CAM single point (7 atoms, 72 k-points): 25 s on 16 vCPUs (AMD EPYC).", "Our DFT code, DD-RSH-CAM's screened stand-in single point with band energies (7 atoms, 72 k-points, bands at 1 k-point): 66 s on 16 vCPUs (Intel Xeon).", "Our DFT code, r²SCAN single point, 2 runs (7 atoms): 9 s (75 k-points) and 11 s (243 k-points) on 4 vCPUs (AMD EPYC).", "Our DFT code, r²SCAN single point with band energies, 2 runs (7 atoms, 147 k-points): 10 s (bands at 7 k-points) and 16 s (bands at 65 k-points) on 4 vCPUs (AMD EPYC).", "Our DFT code, HSE06 single point with band energies (7 atoms, 72 k-points, bands at 1 k-point): 33 s on 16 vCPUs (AMD EPYC).", "Our DFT code, r²SCAN single point with band energies (7 atoms, 147 k-points, bands at 4 k-points): 15 s on 4 vCPUs (Intel Xeon).", "Our DFT code, r²SCAN DFPT Γ-point phonons, permittivity and Born charges with their ground state (7 atoms, 147 k-points, further k-points of its own for the field's response): 24 s on 16 vCPUs (AMD EPYC).", "pydefect, finite-size charge corrections, 20 runs: 2 to 4 s each on 4 vCPUs, summing to 50 s.", "Its runs, timed or not, include those on the perfect crystal, and the semilocal search for the defect's structures."]}}